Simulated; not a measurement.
{"formula": "YAuZn4", "space_group": "P-6m2", "property": "orbital make-up of the electronic states", "method": {"name": "r²SCAN, with Löwdin's projections of the states", "program": "our DFT code", "known_error": "In our tests on 61 crystals, our DFT code and VASP agreed within 0.05 eV on a centre and 1 point on a share nine times in ten, but another choice of orbitals often changes a share by 10 to 60% of itself, and typically moves a centre by 0.1 eV, or by 0.3 for an early metal's d and 0.7 for a metal's p."}, "notes": ["Our DFT code projects the states on free atoms' orbitals, made orthogonal by Löwdin's method, and our own script averages over energy, so counts and shares are approximate.", "A shell's centre is the mean energy of the middle 80% of its filled states, over all its element's atoms, and its marks are the means around their 10% and 90% points. Its count includes its share of the bonds, so a formally empty shell has one too.", "In our tests against measurement (in arXiv:1505.05245 and arXiv:2007.11150), r²SCAN put the d states of Zn and Cd 1.6 to 3.2 eV too high.", "Energies are from the Fermi level, and states are counted down to −12 eV, or −17 for Y 4d and Zn 3d. A shell may have gaps between its marks, so its centre is a mean and needn't be a level. Weight in a distant band can pull a mark far out, and the centre too.", "Densities of states are of both spins, and are converged to about 5%, except beside narrow peaks and in dips. Those at the Fermi level are averaged over about 0.1 eV, so beside a steep edge they take in its tail.", "The d shell of Y is wide enough to take in part of the neighbours' states, so its weight in the filled states and at the Fermi level can be too high.", "These states are calculated without spin–orbit coupling, which would split Au 5d."], "caution": "Some of these results are doubtful; see the notes after them.", "values": {"filled_shells": {"Y 4d": {"electrons_per_atom": 2.7, "centre_eV": -2.31, "lower_mark_eV": -6.9, "upper_mark_eV": -0.3}, "Au 5d": {"electrons_per_atom": 9.7, "centre_eV": -5.43, "lower_mark_eV": -7.1, "upper_mark_eV": -4.2}, "Zn 3d": {"electrons_per_atom": 10.0, "centre_eV": -7.71, "lower_mark_eV": -8.3, "upper_mark_eV": -7.1}}, "states_at_the_fermi_level_per_eV_per_atom": 0.33, "mean_states_per_eV_per_atom_in_ranges_from_the_fermi_level": {"−1.5 to 0 eV": 0.4, "−0.3 to 0 eV": 0.34, "0 to 0.3 eV": 0.33, "0 to 1.5 eV": 0.27}, "shares_at_the_fermi_level_percent": {"Y 4d": 43, "Au 5d": 3, "Zn 3d": 1, "the rest": 53}, "states_at_the_fermi_level_per_eV_per_atom_of_its_element": {"Y 4d": 0.85, "Au 5d": 0.065, "Zn 3d": 0.007}}, "structure": {"cell": {"a": 5.27, "c": 4.307}, "sites": [["Y", "1a", 0, 0, 0], ["Au", "1c", "1/3", "2/3", 0], ["Zn", "1e", "2/3", "1/3", 0], ["Zn", "3k", 0.5028, 0.4972, 0.5]], "relaxed_in": "r²SCAN", "starting_structure": "a calculated one, made by putting other elements into a structure from the Materials Project or the Crystallography Open Database and relaxing it with the learned potential PET-OMat"}, "ground_state": {"method": "r²SCAN", "program": "our DFT code", "energy_above_hull_meV_per_atom": 17, "magnetic_order": "none"}, "notes_on_the_results": {"notes": ["Within 1.5 eV of the Fermi level the density of states, per eV and atom and averaged over about 0.1 eV, is highest (0.53) at −0.70 eV. It stays above half of that from −2.53 to +0.72 eV, which reaches beyond those 1.5 eV. Within 1.5 eV of the Fermi level it is lowest (0.20) at +0.95 eV.", "The rest of the states lies in shells that aren't named, such as most elements' outer s, or in no orbital, as between the atoms. At the Fermi level it is so large that the named shells are a poor description. Most metals' empty p shells aren't projected on, so their neighbours' counts and shares take in part of that weight."]}, "run_times": {"this_property": ["Our DFT code, r²SCAN single point with density of states (6 atoms, 8×8×8 k-mesh, 15×15×15 k-mesh for the density of states): 46 s on 4 vCPUs (AMD EPYC)."]}}